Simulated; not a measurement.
{"formula": "Mg2Fe3Sb", "space_group": "R-3m", "property": "Mössbauer parameters", "of": {"nucleus": "121Sb"}, "method": {"name": "r²SCAN", "program": "dft", "known_error": "In our tests its isomer shifts missed 16 measured ones by 0.5 mm/s on average, and its quadrupole couplings missed 83 measured ones of various elements, three of them Sb's, by 10% in the median."}, "notes": ["The parameters are for atoms at rest. Velocities are for the γ ray of 37.13 keV. The coupling is eQVzz, for the ground level's tabulated quadrupole moment Q of −543 mb (Stone, IAEA, INDC(NDS)-0833, 2021).", "The hyperfine field rests on the calculated magnetic order, leaves out its orbital and dipolar parts, and isn't given as a value. At Sb in Pd₂MnSb it was 15% too large (Phys. Rev. C 13, OSTI 7362589).", "The isomer shift is against InSb, from the density at the nucleus by a straight line that is fitted to the measured shifts of 16 sites. In our tests that line put InSb itself at +0.47 mm/s, and not at zero. How well it ranks similar crystals hasn't been tested.", "Spin–orbit coupling is left out, which can move the gradients at and beside Sb. In our tests it moved some heavy elements' by next to nothing, and Bi's in Bi₂Se₃ by over half.", "The gradients are those of the magnetic state, whose order, uneven filling of the orbitals or slight distortion can give a site a gradient or an asymmetry that the structure's symmetry forbids.", "The remaining notes are on the crystal's structure and ground state.", "r²SCAN puts the magnetic metals Cr, Fe and Co too low in energy beside many of their compounds, so one that has been made can seem unstable, most of all where that element is among its competing phases.", "r²SCAN can give a metal moments that are too large, or that the real one lacks, and can choose the wrong order."], "structure": {"cell": {"a": 5.152, "c": 12.735}, "sites": [["Mg", "6c", 0, 0, 0.3793], ["Fe", "9d", 0.5, 0, 0.5], ["Sb", "3a", 0, 0, 0]], "relaxed_in": "r²SCAN", "starting_structure": "a guess, made by putting other elements into a structure that a learned potential had relaxed, and scaling its cell"}, "values": {"sites": {"Sb": {"isomer_shift_mm_per_s": 2.32, "quadrupole_coupling_mm_per_s": 5.72, "Vzz_1e21_V_per_m2": -13.0, "asymmetry": 0, "Vzz_axis": "along c", "contact_hyperfine_field_T": null}}}, "ground_state": {"method": "r²SCAN", "program": "dft", "energy_above_hull_meV_per_atom": 284, "magnetic_order": "antiferromagnetic"}, "notes_on_the_results": {"notes": ["At Sb the calculation gives a contact hyperfine field of zero.", "By Löwdin's projections, Sb's valence shell holds 1.67 s and 4.15 p electrons, of which the p orbital along the axis of Vzz holds 1.35 electrons, and the two across it 1.40 each on average. These counts move charge from anions to cations, so they compare only between sites with like neighbours, and to about 0.03 electron. In our tests an imbalance of under 0.2 electron followed the gradient poorly. In a few test crystals an s electron was worth about −19 mm/s of shift, and a p electron +1."]}, "run_times": {"this_property": ["r²SCAN single point with electric field gradients, 2 runs (12 atoms, spin-polarised): 15 s (500 k-points) and 38 s (1,323 k-points) on 16 vCPUs (AMD EPYC).", "r²SCAN single point (12 atoms, 500 k-points, spin-polarised): 21 s on 16 vCPUs (AMD EPYC).", "Together these used 20 vCPU-minutes."]}}